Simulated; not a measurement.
{"formula": "C16H13ClN2S", "space_group": "P-1", "property": "band gap", "method": {"name": "HSE06, without phonons or spin–orbit coupling, but for the values that name the coupling", "program": "dft", "known_error": ""}, "notes": ["Coordinates of k are in the reciprocal axes of the conventional cell."], "structure": {"cell": {"a": 8.062, "b": 8.636, "c": 10.164, "alpha": 85.66, "beta": 83.37, "gamma": 71.85}, "sites": [["C", "2i", 0.0183, 0.1872, 0.3899], ["C", "2i", 0.0277, 0.6464, 0.6497], ["C", "2i", 0.0649, 0.3979, 0.2353], ["C", "2i", 0.1496, 0.0721, 0.3188], ["C", "2i", 0.1653, 0.5259, 0.5753], ["C", "2i", 0.1956, 0.283, 0.1624], ["C", "2i", 0.1829, 0.847, 0.9341], ["C", "2i", 0.238, 0.1201, 0.2047], ["C", "2i", 0.2722, 0.9756, 0.8861], ["C", "2i", 0.3003, 0.6747, 0.9019], ["C", "2i", 0.3139, 0.9776, 0.7353], ["C", "2i", 0.3812, 0.446, 0.4042], ["C", "2i", 0.4057, 0.6705, 0.7705], ["C", "2i", 0.41, 0.8078, 0.6952], ["C", "2i", 0.4697, 0.6294, 0.2306], ["C", "2i", 0.478, 0.4737, 0.2871], ["H", "2i", 0.0537, 0.8464, 0.5216], ["H", "2i", 0.0608, 0.8735, 0.8878], ["H", "2i", 0.1482, 0.8531, 0.0412], ["H", "2i", 0.1857, 0.944, 0.3501], ["H", "2i", 0.19, 0.0964, 0.9164], ["H", "2i", 0.1906, 0.399, 0.6121], ["H", "2i", 0.1921, 0.0255, 0.6867], ["H", "2i", 0.2219, 0.591, 0.9049], ["H", "2i", 0.2635, 0.321, 0.0735], ["H", "2i", 0.3401, 0.0289, 0.1496], ["H", "2i", 0.3947, 0.9496, 0.9324], ["H", "2i", 0.3911, 0.6278, 0.9782], ["H", "2i", 0.3928, 0.0589, 0.7046], ["N", "2i", 0.2547, 0.5639, 0.4712], ["N", "2i", 0.4773, 0.7514, 0.1782], ["S", "2i", 0.4463, 0.237, 0.446], ["Cl", "2i", 0.0162, 0.6007, 0.1784]], "relaxed_in": "r²SCAN+rVV10", "starting_structure": "a measured one from the Crystallography Open Database"}, "values": {"band_gap_eV": 2.42, "gap_type": "indirect, but nearly direct", "valence_top_at": "zone-boundary point k = (0.5, 0.5, 0)", "conduction_bottom_at": "Γ", "least_direct_gap_eV": 2.45, "least_direct_gap_at": "zone-boundary point k = (0.5, 0.5, 0)", "band_gap_with_spin_orbit_eV": 2.42}, "ground_state": {"method": "r²SCAN+rVV10", "program": "dft", "energy_above_hull_meV_per_atom": 253, "band_gap_eV": 1.84, "magnetic_order": "none"}, "notes_on_the_results": {"notes": ["Spin–orbit coupling doesn't change the gap in r²SCAN on this structure, and so is taken not to change HSE06's.", "The remaining notes are on the crystal's structure and ground state.", "Its volume ends 8% smaller than in the measured structure from which it began. The calculation leaves out thermal and zero-point expansion."]}, "run_times": {"this_property": ["HSE06 single point with band energies (66 atoms, 18 k-points, bands at 7 k-points): 59 s on 32 vCPUs (Intel Xeon).", "r²SCAN single point, 2 runs (66 atoms): 13 s (18 k-points) and 14 s (60 k-points) on 16 vCPUs.", "r²SCAN single point with band energies, 3 runs (66 atoms, 18 k-points): from 28 s (bands at 30 k-points) to 35 s (bands at 65 k-points) on 16 vCPUs (Intel Xeon), summing to 96 s.", "r²SCAN+SOC single point with band energies (66 atoms, 18 k-points, with a search for the band edges over many further k-points): 46 s on 16 vCPUs (Intel Xeon).", "Together these used 77 vCPU-minutes.", "Of these, the runs added for a study of the band edges with spin–orbit coupling (methods run: r²SCAN, r²SCAN+SOC) used 45 vCPU-minutes.", "A calculation may also rest on runs that weren't added for it."]}}